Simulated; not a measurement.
{"formula": "Li3BO3", "space_group": "P2_1/c", "property": "point defect", "of": {"defect": "Zn on Li's site", "site": ["Li", "4e", 0.2239, 0.0231, 0.8879]}, "method": {"name": "r²SCAN supercell at one k-point, searched from several starting structures in PBEsol, corrected for its size, and set against HSE06's band edges", "program": "VASP 6.6.1, with our DFT code for the band edges and the permittivity, and pydefect 0.10.1 for the correction"}, "notes": ["The remaining notes are on the crystal's structure and ground state.", "The gap in r²SCAN is typically 20 to 30% too narrow, by our tests."], "caution": "Some of these results are doubtful; see the notes after them.", "values": {"host_band_gap_eV": 7.27, "stable_charges": [1, -1, -3], "transition_levels": [{"charges": "+1/-1", "above_valence_band_eV": 5.29, "below_conduction_band_eV": 1.98}, {"charges": "-1/-3", "above_valence_band_eV": 6.79, "below_conduction_band_eV": 0.48}], "formation_energy_with_fermi_level_at_valence_band_top_eV": {"+1": -2.45, "0": 3.14, "-1": 8.13, "-2": 15.06, "-3": 21.71}, "formation_energy_with_fermi_level_in_mid_gap_eV": 1.18, "growth_for_these_energies": {"favours_the_defect": "most", "chemical_potentials_from_elements_at_0_K_eV": {"Zn": 0.0, "Li": -1.67}, "in_equilibrium_with": ["elemental Zn", "solid Li₆Zn₃(BO₃)₄"]}, "capture_of_a_carrier": {"charge_before": -1, "captures": "hole", "zero_phonon_line_eV": 4.99, "relaxation_energy_eV": 1.57, "mean_phonon_energy_meV": 78, "huang_rhys_factor": 20.2, "classical_barrier_to_nonradiative_capture_eV": 1.85, "emission_peak_if_radiative_eV": 3.42, "emission_width_at_300_K_eV": 0.87}}, "structure": {"cell": {"a": 3.24, "b": 9.143, "c": 8.272, "beta": 101}, "sites": [["Li", "4e", 0.0087, 0.2324, 0.4826], ["Li", "4e", 0.2239, 0.0231, 0.8879], ["Li", "4e", 0.4076, 0.5729, 0.8671], ["B", "4e", 0.302, 0.1861, 0.2458], ["O", "4e", 0.1363, 0.1736, 0.7215], ["O", "4e", 0.2725, 0.0935, 0.1118], ["O", "4e", 0.4728, 0.1375, 0.4015]], "relaxed_in": "r²SCAN", "starting_structure": "a measured one from the Crystallography Open Database"}, "ground_state": {"method": "r²SCAN", "program": "our DFT code", "energy_above_hull_meV_per_atom": 0, "magnetic_order": "none"}, "notes_on_the_results": {"notes": ["Charges from +1 to −3 were calculated, in a supercell of 112 atoms whose images lie 9.5 Å apart. There, at one mean-value k-point, away from Γ, VASP relaxed 22 defect structures with PBEsol, and then, with r²SCAN, the best at each charge that the defect held. A relaxation stops, often at its first step in the second functional, once it is predicted to gain under 4 meV more in the first or 8 meV in the second, and that gain is counted. One that runs out of steps may have up to 50 meV left. The size correction (after Kumagai and Oba) uses a static permittivity of 5.3 to 8.5 by axis. Of three sites it is on the one that is lowest at a charge of +1, by 0.00 and 0.13 eV in PBEsol. Its other charges were started only there, and on another site its levels may differ.", "Aligned by the mean electrostatic potential, HSE06's valence-band top lies 0.88 eV below r²SCAN's, and its conduction-band bottom 0.26 eV above r²SCAN's, whose gap is 6.13 eV with the supercell's settings. Unless it is said below, a deep level stays put while those edges move, so its depth changes by that edge's shift.", "The level (+1/−1) takes more than one electron at once (negative U), and there the charge 0 lies 0.30 eV higher. The level (−1/−3) takes more than one electron at once (negative U), and there the charge −2 lies 0.14 eV higher.", "At a charge of +1, it has 4 O at 1.91 to 1.96 Å, where Li had 4 O at 1.94 Å. At a charge of −1, it has 3 O at 2.12 to 2.44 Å, 1 B at 2.19 Å and 1 Li at 2.53 Å, where Li had 4 O at 1.94 Å and 1 Li at 2.68 Å (of which 1 O is now 2.71 Å away), and lies 0.5 Å off the site, and one O atom has moved 1.0 Å away from the defect's site. At a charge of −3, it has 3 B at 2.28 to 2.74 Å, 4 O at 2.33 to 2.77 Å and 6 Li at 2.36 to 2.99 Å, where Li had 4 O at 1.94 Å, 2 Li at 2.36 to 2.51 Å and 1 B at 2.81 Å (of which 1 O is now 2.99 Å away), and lies 0.8 Å off the site, and one O atom has moved 1.2 Å off its site.", "At a charge of −1 the defect can capture a hole from the valence-band top, which frees 4.99 eV. The atoms then move, by 3.4 amu^½ Å in mass-weighted distance, and give 1.57 eV to phonons, so the emission peaks at 3.42 eV. Of that relaxation, 0.45 eV is the correction for the cell's size, mostly for the ions' polarisation beyond it. The motion and its forces are only those within the cell. By the forces that set off that motion, the phonons' mean energy is 78 meV, and so the Huang–Rhys factor is 20. That makes the band 0.83 eV wide at half its height in the cold, and 0.87 eV at 300 K. The two states' parabolas cross 1.9 eV up, which is the classical barrier to capture without light. Any error in HSE06's gap passes into these energies. This capture is at the level (0/−1), 4.99 eV above the valence-band top and 2.28 eV below the conduction-band bottom. That isn't among the levels above, since the state at a charge of 0 misses being stable by 0.30 eV where it comes nearest. In that state, with one unpaired electron and 60% of the atoms' spin on one Zn and one O, it has 4 O at 2.06 to 2.33 Å, where Li had 4 O at 1.94 Å. Stiff modes rule the phonons' mean energy, so the Huang–Rhys factor is a lower bound. The hole is taken from its band's edge, though by this method it first traps itself in this crystal, by 0.97 eV, which would lower the zero-phonon line by as much. In our tests in GaN, this method's emission peaks were 0.15 to 0.9 eV too low.", "O₂ is taken as no richer than at 1000 K and 1 bar, and all else is at 0 K. With the Fermi level less than 2.45 eV above the valence-band top, or less than 0.03 eV below the conduction-band bottom, its energy is below zero, so it would form until it had pushed the Fermi level back.", "The size correction reaches 2.2 eV, so the energy at a charge of −3 is less sure. By this method, the last electron at a charge of −3 is bound hardly more deeply, if at all, than one that traps itself in the perfect crystal, which gains 1.02 eV with its self-interaction avoided. So it may belong or pass to the host, and that charge may not be stable. Only the nearest neighbours are listed, so longer bonds may be left out. HSE06 often makes so wide a gap too narrow, by a few tenths of an eV or, in the widest, by over 2 eV, so levels may lie further from one edge or both than is given, and one just inside the true gap may be missed. The edges' error also passes into the formation energies of charged states, and of those with a shallow or localised carrier."], "on_the_method": {"known_error": "Twenty donors' levels were 0.15 eV from measured ones on average, but the seven deeper than 0.1 eV were 0.4 off and the worst 1.4; formation energies were 0.5 eV off for Schottky and Frenkel pairs, nearly all in halides, and a like calculation of neutral oxygen vacancies was 0.8 eV off."}}, "run_times": {"this_property": ["Our DFT code, r²SCAN single point (28 atoms, 48 k-points): 10 s on 4 vCPUs (AMD EPYC).", "Our DFT code, HSE06 single point (28 atoms, 20 k-points): 38 s on 16 vCPUs (AMD EPYC).", "Our DFT code, r²SCAN single point with band energies (28 atoms, 108 k-points, bands at 4 k-points): 7 s on 16 vCPUs (AMD EPYC).", "Our DFT code, r²SCAN DFPT Γ-point phonons, permittivity and Born charges with their ground state (28 atoms, 48 k-points, further k-points of its own for the field's response): 37 s on 16 vCPUs (AMD EPYC).", "pydefect, finite-size charge corrections, 24 runs: 2 to 3 s each on 4 vCPUs, summing to 55 s.", "Its runs, timed or not, include those on the perfect crystal, and any on an element, but not those behind its hull of competing phases."]}}